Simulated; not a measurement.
{"formula": "Na3GdBr6", "space_group": "P2_1/c", "property": "Mössbauer parameters", "of": {"nucleus": "155Gd"}, "method": {"name": "r²SCAN+rVV10", "program": "dft", "known_error": "In our tests its isomer shifts missed 17 measured ones by 0.02 mm/s on average, of a range of 0.7."}, "notes": ["The parameters are for atoms at rest. Velocities are for the γ ray of 86.5 keV. The coupling is eQVzz, for the ground level's tabulated quadrupole moment Q of +1270 mb (Stone, IAEA, INDC(NDS)-0833, 2021).", "The isomer shift is against a source in SmPd₃, from the density at the nucleus by a straight line that is fitted to the measured shifts of 17 sites. Thirteen of those sites are in closely related silicides, and none is in an oxide. In our tests on three metals, Vzz was 0.4 to 1.6 times the measured one.", "Spin–orbit coupling is left out, which can move the gradients at and beside Gd. In our tests it moved some heavy elements' by next to nothing, and Bi's in Bi₂Se₃ by over half.", "The gradients are those of the magnetic state, whose order, uneven filling of the orbitals or slight distortion can give a site a gradient or an asymmetry that the structure's symmetry forbids.", "The remaining notes are on the crystal's structure and ground state.", "The gap of a halide in r²SCAN+rVV10 is typically 25 to 35% too narrow, by our tests.", "r²SCAN+rVV10 can choose the wrong magnetic order, or give one to a crystal that really has none."], "caution": "The crystal's structure or ground state is in some doubt; see the notes after the results.", "structure": {"cell": {"a": 7.068, "b": 7.68, "c": 12.685, "beta": 122.8}, "sites": [["Na", "2a", 0, 0, 0], ["Na", "4e", 0.2037, 0.0966, 0.7426], ["Gd", "2d", 0.5, 0, 0.5], ["Br", "4e", 0.1029, 0.1793, 0.4282], ["Br", "4e", 0.2555, 0.6862, 0.4219], ["Br", "4e", 0.4072, 0.0593, 0.2558]], "relaxed_in": "r²SCAN+rVV10", "starting_structure": "a calculated one from the Materials Project"}, "values": {"sites": {"Gd": {"isomer_shift_mm_per_s": 0.52, "quadrupole_coupling_mm_per_s": -0.98, "Vzz_1e21_V_per_m2": -2.23, "asymmetry": 0.55, "Vzz_axis": "at 19° to its shortest bond (to Br)"}}}, "ground_state": {"method": "r²SCAN+rVV10", "program": "dft", "energy_above_hull_meV_per_atom": 19, "magnetic_order": "ferromagnetic", "kind_of_order_is_decided_in_this_method": false}, "notes_on_the_results": {"notes": ["No hyperfine field is given, since in our tests at Eu and Gd its contact part was 3 to 8 times the whole measured field.", "The remaining notes are on the crystal's structure and ground state.", "The magnetic order is undecided, since the lowest states are too close to rank with confidence. The spins lie 7.1 Å or more apart and hardly couple, so they would be paramagnetic at all but the lowest temperatures.", "The gap depends on the order: in r²SCAN+rVV10 and on the same k-points, another state, with opposed spins and no net moment, has a gap that is 0.05 eV wider."]}, "run_times": {"this_property": ["r²SCAN+rVV10 single point with electric field gradients (20 atoms, 72 k-points, spin-polarised): 56 s on 16 vCPUs (AMD EPYC)."]}}